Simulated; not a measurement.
{"formula": "C10H6O4N4", "space_group": "Fmmm", "property": "spin–orbit splittings at the band edges", "method": {"name": "r²SCAN with spin–orbit coupling", "program": "dft", "known_error": "In our tests on 11 semiconductors with no atom heavier than tellurium, r²SCAN's split-off energies were typically 5% under the measured ones (in Carrier and Wei, arXiv:cond-mat/0403409), while its gaps are usually too narrow, and its spin splittings have had only one test against measurement (Sakano et al., arXiv:1205.3005)."}, "notes": ["The bands, and so the gap, were made self-consistent with spin–orbit coupling, with no atom moved.", "The crystal has an inversion, which with time reversal keeps every level twofold, so no band's spins are split.", "Coordinates of k are in the reciprocal axes of the conventional cell.", "The remaining notes are on the crystal's structure and ground state.", "In a crystal of molecules, the gap in r²SCAN+rVV10 was typically 35 to 45% narrower than by G₀W₀ in our tests."], "values": {"r²SCAN_gap_without_the_coupling_eV": 2.14, "r²SCAN_gap_with_the_coupling_eV": 2.14, "valence_top_at": "Γ", "conduction_bottom_at": "near k = (0, 0.25, 0)", "valence_spin_splitting_meV": 0, "valence_spin_splitting_coefficient_α_eV_Å": 0, "conduction_spin_splitting_meV": 0, "conduction_spin_splitting_coefficient_α_eV_Å": 0}, "structure": {"cell": {"a": 5.846, "b": 8.907, "c": 17.129}, "sites": [["C", "8h", 0, 0.1576, 0], ["C", "16m", 0, 0.0791, 0.07], ["C", "16m", 0, 0.1616, 0.144], ["H", "8h", 0, 0.2792, 0], ["H", "16m", 0, 0.1256, 0.2648], ["O", "16m", 0, 0.1985, 0.3521], ["N", "16m", 0, 0.077, 0.2088]], "relaxed_in": "r²SCAN+rVV10", "starting_structure": "a measured one from the Crystallography Open Database"}, "ground_state": {"method": "r²SCAN+rVV10", "program": "dft", "energy_above_hull_meV_per_atom": 213, "magnetic_order": "none"}, "notes_on_the_results": {"notes": ["Without the coupling, neither edge is a threefold level that lies clear of the other bands, so no split-off energy is given.", "The remaining notes are on the crystal's structure and ground state.", "Its volume ends 6% smaller than in the measured structure from which it began. The calculation leaves out thermal and zero-point expansion."]}, "run_times": {"this_property": ["r²SCAN single point (24 atoms, 48 k-points): 8 s on 4 vCPUs (AMD EPYC).", "r²SCAN single point (24 atoms, 189 k-points): 6 s on 16 vCPUs (AMD EPYC).", "r²SCAN single point with band energies (24 atoms, 48 k-points, bands at 55 k-points): 5 s on 16 vCPUs (AMD EPYC).", "r²SCAN single point with band energies (24 atoms, 48 k-points, bands at 18 k-points): 12 s on 4 vCPUs (AMD EPYC).", "r²SCAN+SOC single point with band energies (24 atoms, 48 k-points, with a search for the band edges over many further k-points): 11 s on 16 vCPUs (AMD EPYC).", "Together these used 7.2 vCPU-minutes."]}}